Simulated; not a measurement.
{"formula": "Ca3Pd4P4", "space_group": "Immm", "property": "Bader charges", "method": {"name": "r²SCAN, with Bader's analysis of the density", "program": "our DFT code", "known_error": "In our tests on over 100 crystals, our DFT code's and VASP's mean charges of an element differed by 0.01 e in the median, and by about 0.3 e at most, in perchlorates, where our DFT code's match a calculation with all the electrons."}, "notes": ["Sites are numbered by element in the order of the structure's list, and are given only where an element's atoms differ by 0.05 e or more.", "A Bader charge is not an oxidation state: in a salt it's usually smaller, and in an alloy it also counts how the atoms share the space.", "Our own script averages the atoms' charges, and gives any maximum of the density on a bond between two like atoms of a non-metal or metalloid to those atoms.", "Electrons between the atoms, as in an electride, count as an atom's unless the density has a maximum there."], "structure": {"cell": {"a": 4.08, "b": 4.094, "c": 24.069}, "sites": [["Ca", "2a", 0, 0, 0], ["Ca", "4j", 0.5, 0, 0.3539], ["Pd", "4i", 0, 0, 0.2492], ["Pd", "4j", 0.5, 0, 0.095], ["P", "4i", 0, 0, 0.453], ["P", "4j", 0.5, 0, 0.192]], "relaxed_in": "r²SCAN", "starting_structure": "a calculated one from the Alexandria database"}, "values": {"mean_charges_e": {"Ca": 1.44, "Pd": -0.42, "P": -0.65}, "charges_of_unlike_sites_e": {"Pd1": -0.22, "Pd2": -0.63, "P1": -0.76, "P2": -0.55}, "mean_basin_volumes_Å3": {"Ca": 13.1, "Pd": 20.0, "P": 20.4}}, "ground_state": {"method": "r²SCAN", "program": "our DFT code", "energy_above_hull_meV_per_atom": 29, "magnetic_order": "none"}, "notes_on_the_results": {"notes": ["The remaining notes are on the crystal's structure and ground state.", "The crystal lies 29 meV per atom above another structure of this formula, one from OQMD in space group Pmmm."]}, "run_times": {"this_property": ["Our DFT code, r²SCAN single point with Bader charges (11 atoms, 560 k-points): 41 s on 16 vCPUs (Intel Xeon)."]}}